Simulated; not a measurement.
{"formula": "Ba4NpN5", "space_group": "I4", "property": "electric field gradients and quadrupole couplings", "method": {"name": "r²SCAN", "program": "dft", "known_error": "In our tests on 74 crystals, 83 quadrupole couplings of various elements lay typically 10% from the measured ones, and within 25% four times in five, though small ones can be far off."}, "notes": ["The gradients are for atoms at rest. Vzz is the tensor's principal value of largest size. A coupling is the size of eQVzz/h, for the isotope's tabulated quadrupole moment Q (Stone, IAEA, INDC(NDS)-0833, 2021). A site's number counts its element's sites in the structure's order.", "Spin–orbit coupling is left out, which can move the gradients at and beside Np. In our tests it moved some heavy elements' by next to nothing, and Bi's in Bi₂Se₃ by over half.", "The remaining notes are on the crystal's structure and ground state.", "With spin–orbit coupling a gap in r²SCAN is usually too narrow, so it needn't be nearer the real one than the gap without."], "caution": "Some of these results are doubtful; see the notes after them.", "values": {"sites": {"Ba": {"Vzz_1e21_V_per_m2": 15.8, "asymmetry": 0.99, "isotope": "137Ba", "quadrupole_coupling_size_MHz": 90.1, "highest_NQR_line_MHz": 51.9}, "Np": {"Vzz_1e21_V_per_m2": null}, "N1": {"Vzz_1e21_V_per_m2": 0.41, "asymmetry": 0.0, "Vzz_axis": "along c (towards a neighbouring Np)", "isotope": "14N", "quadrupole_coupling_size_MHz": 0.201, "highest_NQR_line_MHz": 0.151}, "N2": {"Vzz_1e21_V_per_m2": -1.69, "asymmetry": 0.72, "Vzz_axis": "at right angles to c", "isotope": "14N", "quadrupole_coupling_size_MHz": 0.834, "highest_NQR_line_MHz": 0.775}}}, "structure": {"cell": {"a": 8.55, "c": 5.59}, "sites": [["Ba", "8c", 0.1035, 0.2949, 0], ["Np", "2a", 0, 0, 0.4851], ["N", "2a", 0, 0, 0.0971], ["N", "8c", 0.079, 0.2277, 0.5024]], "relaxed_in": "r²SCAN", "starting_structure": "a calculated one from the Alexandria database"}, "ground_state": {"method": "r²SCAN", "program": "dft", "energy_above_hull_meV_per_atom": 0, "magnetic_order": "none"}, "notes_on_the_results": {"notes": ["In 10²¹ V/m², Vzz comes out as +47.3 (asymmetry 0.00) at Np. That isn't given as a value, since the f shell may be partly filled, and this calculation can't be relied on for which of its orbitals are filled.", "By Löwdin's projections, N1's p orbital along the axis of Vzz holds 1.32 electrons, and the two across it 1.35 each on average; N2's p orbital along the axis of Vzz holds 1.38 electrons, and the two across it 1.30 each on average. These counts move charge from anions to cations, so they compare only between sites with like neighbours, and to about 0.03 electron. In our tests an imbalance of under 0.2 electron followed the gradient poorly.", "Where the asymmetry is near 1, Vzz's sign and axis say little.", "The remaining notes are on the crystal's structure and ground state.", "At its size, the gap in r²SCAN is typically 20 to 40% too narrow, by our tests, and can be under half the real one."]}, "run_times": {"this_property": ["r²SCAN single point with electric field gradients (10 atoms, 180 k-points): 16 s on 4 vCPUs (AMD EPYC).", "r²SCAN single point (10 atoms, 180 k-points): 17 s on 4 vCPUs (AMD EPYC).", "Together these used 2.2 vCPU-minutes."]}}